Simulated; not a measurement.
{"formula": "Ba2IrTaO6", "space_group": "Fm-3m", "property": "electronic permittivity and Born charges", "method": {"name": "HSE06 perturbation theory, with the ions held, on the structure from r²SCAN", "program": "dft", "known_error": "In our tests of HSE06 on 19 crystals without moments, the electronic permittivity was typically 2% from the measured one, and at worst 35% too low."}, "notes": ["The indices and the reflectance, at normal incidence, hold well below the gap and above the vibrations, and the polarisability is by Clausius and Mossotti's relation.", "Tensors have x along a and y in the plane of a and b, and a Born tensor is that of the atom at its site's listed position, with a row for each direction of the field.", "The structure's stability wasn't tested in HSE06.", "The values leave out spin–orbit coupling.", "The remaining notes are on the crystal's structure and ground state.", "In our tests on compounds of Rh, Ir, Pd, Pt or Au with oxygen or a halogen, the gap in r²SCAN was typically 30 to 50% narrower than HSE06's, which may itself be too wide.", "With spin–orbit coupling a gap in r²SCAN is usually too narrow, so it needn't be nearer the real one than the gap without."], "structure": {"cell": {"a": 8.116}, "sites": [["Ba", "8c", 0.25, 0.25, 0.25], ["Ir", "4a", 0, 0, 0], ["Ta", "4b", 0.5, 0.5, 0.5], ["O", "24e", 0.255, 0, 0]], "relaxed_in": "r²SCAN", "starting_structure": "a calculated one from the Alexandria database"}, "values": {"electronic_permittivity": 5.31, "refractive_index": 2.3, "principal_refractive_indices": [2.304, 2.304, 2.304], "birefringence": 0.0, "reflectance_below_the_gap": 0.156, "electronic_polarisability_Å3_per_formula_unit": 18.8, "electronic_permittivity_tensor": [[5.31, 0, 0], [0, 5.31, 0], [0, 0, 5.31]], "born_charges_e": [{"site": "Ba", "mean": 2.89}, {"site": "Ir", "mean": 2.31}, {"site": "Ta", "mean": 7.98}, {"site": "O", "mean": -2.68, "tensor": [[-4.81, 0, 0], [0, -1.61, 0], [0, 0, -1.61]]}]}, "ground_state": {"method": "r²SCAN", "program": "dft", "energy_above_hull_meV_per_atom": 16, "magnetic_order": "none"}, "run_times": {"this_property": ["HSE06 single point (10 atoms, 3×3×3 k-mesh): 9 s on 16 vCPUs (AMD EPYC).", "HSE06 DFPT permittivity and Born charges with their ground state (10 atoms, 3×3×3 k-mesh, further k-points of its own for the field's response): 30 s on 16 vCPUs (AMD EPYC).", "Together these used 10 vCPU-minutes."]}}